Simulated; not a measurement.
{"formula": "Cu2MoO4", "space_group": "Fddd", "property": "large polarons", "method": {"name": "r²SCAN, by Fröhlich's model and Feynman's solution of it, from the band masses, the Born charges and the vibrations at Γ", "program": "dft", "known_error": "In our tests on six simple semiconductors and halides, the electrons' coupling lay within 20% of the value that follows from measurements in five (listed by Devreese, arXiv:cond-mat/0004497) and was half of it in CuCl (whose measured phonon we took from memory), and holes, edges of d or f bands and compounds of Pb, Bi or Po weren't tested."}, "notes": ["Masses are in electron masses, at the polar phonons' energy from each band edge, and α is the Fröhlich coupling. The model leaves out short-range forces, which can trap a carrier whatever its α.", "Here k is in the reciprocal vectors of the cell that is given.", "The remaining notes are on the crystal's structure and ground state.", "r²SCAN binds monovalent Cu in oxides too weakly against divalent Cu and the metal, by about 0.1 eV for each Cu atom in our test against measurement. So it makes Cu₂O unstable against CuO and Cu, though the real one is stable.", "r²SCAN puts Cu's and Ag's filled d levels too high, so such a compound's gap is typically 0.8 to 1.5 eV too narrow, and can close."], "caution": "Some of these results are doubtful; see the notes after them.", "values": {"electron_frohlich_coupling": null, "electron_polaron_binding_meV": null, "electron_polaron_mass_m_e": null, "hole_frohlich_coupling": 1.35, "hole_polaron_binding_meV": 52, "hole_polaron_mass_m_e": 2.0, "mean_longitudinal_polar_phonon_meV": 38}, "structure": {"origin_choice": 2, "cell": {"a": 8.917, "b": 9.26, "c": 9.949}, "sites": [["Cu", "16g", 0.125, 0.125, 0.4927], ["Mo", "8a", 0.125, 0.125, 0.125], ["O", "32h", -0.0133, 0.267, 0.4833]], "relaxed_in": "r²SCAN", "starting_structure": "a calculated one from the Open Quantum Materials Database"}, "ground_state": {"method": "r²SCAN", "program": "dft", "energy_above_hull_meV_per_atom": 52, "magnetic_order": "none"}, "notes_on_the_results": {"notes": ["ε∞ is 5.67 and ε₀ is 8.14, and 1/ε∞ − 1/ε₀, as a mean over directions, is 0.0528. The longitudinal polar modes that screen most lie between 16 and 116 meV. One mean stands for them only roughly.", "Electrons, at a point near k = (0, 0, 0.67): the conductivity mass is 2.7, and α uses ⟨√m⟩² = 2.9. Summed over the polar modes, α is 2.07, and with a mean phonon of 36 meV the length √(ħ/2mω) is 6.1 Å. The polaron is bound by 77.3 meV, and its mass is 4.7. With the band's anisotropy, the coupling adds to the polaron's mass, to first order, as α = 2.69 would in a round band. By direction and band, the masses run from about 1.4 to 32 or more, so one mass stands for them only roughly. The band is no ellipsoid, and by a rough estimate its warping could change the polaron's mass by a tenth to a fifth. None of these numbers for the electrons counts as a value, since in some directions their band turns back short of the energy at which its mass is fitted, so that the fitted masses jump from one direction to the next.", "Holes, at Γ: the conductivity mass is 1.5, and α uses ⟨√m⟩² = 1.6. Summed over the polar modes, α is 1.35, and with a mean phonon of 38 meV the length √(ħ/2mω) is 8.0 Å. The polaron is bound by 52.0 meV, and its mass is 2.0. With the band's anisotropy, the coupling adds to the polaron's mass, to first order, as α = 1.51 would in a round band.", "Each band within 0.12 eV of an edge is calculated out to 0.4 Å⁻¹ from it, and interpolated smoothly between the calculated directions. The conductivity mass is from the carriers' mean squared speed in those bands, by Boltzmann's weights. Their kT is set to two fifths of the phonons' energy, so that a parabolic band's current would be carried at that energy.", "For the coupling and the range of masses, a band is taken as a parabola in each direction, which understates α and the polaron's mass where it flattens further out. Where it doesn't reach the phonons' energy, the parabola is fitted where it comes nearest to that, and is rough. In the coupling, a split-off band counts by its Boltzmann factor at 300 K, or is left out if it's over 0.04 eV away and flat in some direction. A polaron's mass is the conductivity mass times the factor that Feynman's whole solution gives for the ellipsoid that best fits its band.", "The lowest vibration at Γ, at 17 cm⁻¹, is too near zero to tell whether the crystal would distort.", "The remaining notes are on the crystal's structure and ground state.", "The crystal's relaxation moved far from the starting structure."]}, "run_times": {"this_property": ["r²SCAN DFPT Γ-point phonons, permittivity and Born charges with their ground state (14 atoms, 75 k-points, further k-points of its own for the field's response): 2.5 min on 4 vCPUs (Intel Xeon 6975P-C).", "r²SCAN single point with band energies (14 atoms, 4×4×4 k-mesh, bands at 105 k-points): 9 s on 16 vCPUs (AMD EPYC).", "r²SCAN single point with band energies, 5 runs (14 atoms, 4×4×4 k-mesh): from 8 s (bands at 10 k-points) to 46 s (bands at 169 k-points) on 4 vCPUs, summing to 86 s.", "Together these used 18 vCPU-minutes."]}}